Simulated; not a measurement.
{"formula": "SiC", "space_group": "P6_3mc", "property": "Pockels effect", "method": {"name": "r²SCAN perturbation theory for χ⁽²⁾, the Raman tensors, the Born charges and the vibrations at Γ, in a clamped cell at 0 K and at low optical frequency", "program": "Our DFT code for χ⁽²⁾, the Raman tensors and the refractive indices, 0.2.0 for the vibrations, the Born charges and the clamped permittivity, and 0.2.0 for the crystal's structure, with our own scripts for combining those by Veithen, Gonze and Ghosez's formula", "known_error": "In our tests on ten bulk crystals with gaps over 1.5 eV in r²SCAN, a main entry was typically 16% from the measured one and 0.6 to 1.3 times it, but three or four times off against films of AlN and GaN, and other entries were rougher."}, "notes": ["r is in Voigt's notation, with x along a and z along c. Symmetry gives the entries that aren't listed, and all change sign in the inverted crystal.", "Each largest value is over all polarisations of the light and directions of the field. The field's sense, which isn't given, is the one that makes r positive, and its parts' signs follow that.", "A field E changes the refractive index n by −n³rE/2.", "The remaining notes are on the crystal's structure and ground state.", "The gap in r²SCAN is typically 20 to 30% too narrow, by our tests."], "caution": "The crystal's structure or ground state is in some doubt; see the notes after the results.", "structure": {"cell": {"a": 3.075, "c": 5.048}, "sites": [["Si", "2b", "1/3", "2/3", 0], ["C", "2b", "1/3", "2/3", 0.3758]], "relaxed_in": "r²SCAN", "starting_structure": "a measured one from the Crystallography Open Database"}, "values": {"largest_r_pm_per_V": 0.49, "largest_n3r_pm_per_V": 8.7, "largest_n3r_over_the_permittivity_along_the_field_pm_per_V": 0.81, "of_the_largest_r": {"light_polarised": "along c", "field": "along c", "electrons_part_pm_per_V": -0.32, "ions_part_pm_per_V": 0.81, "clamped_permittivity_along_the_field": 10.7, "vibrations_that_give_most": [{"frequency_cm-1": 773, "part_pm_per_V": 0.81, "kinetic_energy": "70% on C and 30% on Si"}]}, "r_pm_per_V": {"r33": 0.49, "r51": 0.25, "r13": 0.11}, "electrons_parts_pm_per_V": {"r33": -0.32, "r51": 0.48, "r13": 0.51}, "ions_parts_pm_per_V": {"r33": 0.81, "r51": -0.24, "r13": -0.4}, "refractive_indices_for_light_polarised": {"across c": 2.549, "along c": 2.614}}, "measured": ["Measured: refractive index 2.648 (at 546.1 nm, in the basal plane, minimum deviation).", "Measured: refractive index 2.7966 (2H, at 435.8 nm, along c, prism).", "Measured: refractive index 2.6892 (2H, at 650.9 nm, along c, prism).", "Measured: refractive index 2.6161 (along c, Cauchy fit to minimum-deviation data)."], "ground_state": {"method": "r²SCAN", "program": "our DFT code", "energy_above_hull_meV_per_atom": 0, "magnetic_order": "none"}, "notes_on_the_results": {"notes": ["The electrons' response keeps r²SCAN's own gap, which is about 3.3 eV on its k-mesh, though a mesh can miss the band edges. The cell is clamped, as above its acoustic resonances, so the part that a piezoelectric strain adds is left out.", "The product n³r is largest for about the same light and field as r.", "The ratio of n³r to the clamped permittivity along the field is largest for about the same light and field as r.", "The structure was relaxed with older ones. The vibrations and the Born charges have the older ones too.", "The remaining notes are on the crystal's structure and ground state.", "Another structure of this formula is level with the crystal within the error of its estimate. The estimate rests on a stored DFT result in VASP's r²SCAN, shifted by a fit to the scale of our DFT code's r²SCAN. Only the shift depends on a structure that a learned potential relaxed."]}, "run_times": {"this_property": ["Our DFT code, r²SCAN DFPT Γ-point phonons, permittivity and Born charges with their ground state (4 atoms, 320 k-points, 384-point k-mesh for the field's response in a reduced basis): 41 s on 4 vCPUs (AMD EPYC).", "Our DFT code, r²SCAN DFPT Raman tensors and χ⁽²⁾ with their ground state (4 atoms, 75 k-points, further k-points of its own for the field's response): 16 s on 16 vCPUs (Intel Xeon).", "Together these used 6.9 vCPU-minutes."]}}